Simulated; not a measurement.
{"formula": "CsCuO2", "space_group": "Cmcm", "property": "lattice thermal conductivity", "of": {"temperature_K": 600}, "method": {"name": "the phonons' Boltzmann equation with three-phonon, four-phonon and isotope scattering, and wave-like tunnelling between branches, on forces from r²SCAN", "program": "The DFT code, phono3py 4.13 and FourPhonon 1.3, with our own scripts for the force constants", "known_error": "In our tests near 300 K, some in PBEsol, crystals that were too anharmonic for this method or had imaginary modes came out at 0.3 to 4 times the measured value."}, "notes": ["Wavevectors q are in the reciprocal axes of the conventional cell.", "The remaining notes are on the crystal's structure and ground state.", "In our tests on oxides and fluorides of Cu or Ag that is beyond divalent, the gap in r²SCAN was typically 45 to 65% narrower than HSE06's, which may itself be too wide."], "caution": "Some of these results are doubtful; see the notes after them.", "structure": {"cell": {"a": 5.32, "b": 12.168, "c": 5.418}, "sites": [["Cs", "4c", 0, 0.1847, 0.25], ["Cu", "4c", 0, 0.4983, 0.25], ["O", "8f", 0, 0.4002, -0.0032]], "relaxed_in": "r²SCAN", "starting_structure": "a measured one from the Crystallography Open Database"}, "values": {"conductivity_W_per_m_K": null}, "ground_state": {"method": "r²SCAN", "program": "dft", "energy_above_hull_meV_per_atom": 0, "magnetic_order": "none"}, "notes_on_the_results": {"notes": ["The conductivity isn't settled, since at 600 K the calculated widths of its phonons are on average 9.9% of their frequencies, and we trust this perturbation theory only up to 8%. Without four-phonon scattering, whose calculated rates are unsure once they are so high, the mean width would be 5.3%. The fitted force constants give no imaginary phonon.", "The solution itself came to 2.28 W/(m K), as a mean over directions. That and the figures below may be far off, and count as no values. In our tests, crystals that were too anharmonic mostly came out at 0.4 to 0.9 times their measured conductivities, but CuI at 4 times. The force constants were fitted to the forces in 140 randomly displaced supercells, with Born charges found by perturbation theory with r²SCAN.", "By direction, the solution came to 0.46 W/(m K) along a, 0.60 along b and 5.78 along c.", "The heat capacity is 1.77 MJ/(m³ K). In displacements as large as classical thermal motion's, the cubic forces are 24% of the harmonic ones. The strongest bonds set that figure, which says little of a loosely held atom. Over all the modes, most of which carry little heat, the phonons' widths are on average 9.9% of their frequencies, and would be 5.3% without four-phonon scattering. Four-phonon collisions make 28% of the scattering of those that carry the heat.", "Half of the heat is carried by phonons below 199 cm⁻¹, and nine tenths below 335, in a spectrum that reaches 708 and whose widest gap runs from 370 to 473. Half is carried by free paths of over 3.5 nm, in modes that hold 6.2% of the heat capacity. Half is carried by phonons that are faster than 4.4 km/s, and half by those that live longer than 0.69 ps. These medians follow whichever modes still carry the heat, so more scattering can raise them. Those figures are of the mean over directions. In the worst one, half of the heat is carried by modes that hold 0.62% of the heat capacity, and the carriers' velocities have a median component that way of 1.1 km/s, and their lifetimes a median of 3.4 ps. In the best, those are 4.6%, 5.0 km/s and 0.62 ps.", "By frequency, in steps of 100 cm⁻¹ from zero, the shares of the heat are 26, 26, 31, 10, 1 and 2%, with 4% above 600. By branch, counted from the lowest at each wavevector, the first 6 carry 6, 6, 5, 1, 2 and 3%, and the other 18 together 76%.", "These are the 8 modes with the largest shares of the heat on this mesh of 1,430 wavevectors, each with its number of equivalent wavevectors, its frequency, speed and lifetime, and their joint share: branch 2 at q = (1/13, 0, 0), ×2, 7 cm⁻¹, 1.4 km/s, 130 ps, 0.7%; branch 3 at q = (0, 1/5, 0), ×2, 19 cm⁻¹, 3.5 km/s, 16 ps, 0.7%; branch 2 at q = (1/13, 1/5, 1/11), ×8, 22 cm⁻¹, 2.3 km/s, 9.8 ps, 0.5%; branch 13 at q = (1/13, 4/5, 4/11), ×8, 199 cm⁻¹, 7.1 km/s, 1.2 ps, 0.5%; branch 2 at q = (0, 1/5, 1/11), ×4, 19 cm⁻¹, 2.6 km/s, 11 ps, 0.4%; branch 13 at q = (1/13, 3/5, 4/11), ×8, 199 cm⁻¹, 7.1 km/s, 1.1 ps, 0.4%; branch 13 at q = (2/13, 4/5, 4/11), ×8, 198 cm⁻¹, 7.1 km/s, 1.0 ps, 0.4%; branch 13 at q = (2/13, 3/5, 4/11), ×8, 199 cm⁻¹, 6.9 km/s, 1.0 ps, 0.4%. The modes nearest Γ also stand for the longer waves that the mesh misses, so their shares, and those of the lowest frequencies, depend on the mesh. The four-phonon rates are sampled at random, so the lifetime and share of a mode that is scattered mostly that way can be far off.", "It would be 62% higher without four-phonon scattering, 1% higher with one isotope of each element, and 7% lower by relaxation times, which treat every collision as resisting the flow. The rise without four-phonon scattering is more than those collisions' share suggests, partly since it rests on modes with little other scattering, which are sampled coarsely. Tunnelling between modes gives 12% of it, or 0.27 W/(m K), which is left out of the shares of the heat above. Our own correction for the longest sound waves, which phono3py's mesh samples poorly, gives 2% of the conductivity. In grains of 100 nm, whose walls scatter every phonon, it is 2.16 W/(m K), or 95% as much. That includes 0.27 W/(m K) of tunnelling, which was calculated again with the walls' scattering added to the modes' widths. Of the heat in those grains, tunnelling aside, half is carried below 199 cm⁻¹ and nine tenths below 335, and the lowest three branches carry 16%. With tunnelling, the conductivity within such a grain is 0.40 W/(m K) along a, 0.54 along b and 5.56 along c. Tunnelling isn't calculated again for the mean values without four-phonon scattering and with one isotope of each element, but is held at 0.27 W/(m K).", "By the fitted force constants, the lowest optical mode at Γ is 54 cm⁻¹, moving the atoms mostly along c, with 42% of its kinetic energy on Cs, 40% on Cu and 19% on O; and the lowest mode of the waves that double the cell, at q = (1/2, 1/2, 0), is 31 cm⁻¹, with 49% of its kinetic energy on Cs, 35% on Cu and 16% on O. Under 40 cm⁻¹ the fit can be off by tens of cm⁻¹, and can hide a weak instability. A mode can be low because its atoms are heavy, so these shares needn't show which atom is held most loosely.", "At 600 K its phonons are strongly damped. Heat then also shifts their frequencies, which is left out, and can change the value by a third or more.", "A separate calculation of its harmonic spectrum, by frozen waves, found no imaginary mode at its own wavevectors."]}, "run_times": {"this_property": ["Drawing of randomly displaced supercells: 2 s on 4 vCPUs (AMD EPYC).", "r²SCAN single point, 50 runs: from 7 s (40 atoms, 2×2×2 k-mesh) to 15 s (32 atoms, 18 k-points) on 16 vCPUs (AMD EPYC), summing to 8.7 min.", "r²SCAN single point, 94 runs: from 15 s (24 atoms, 9 k-points) to 34 s (32 atoms, 12 k-points) on 4 vCPUs (AMD EPYC), summing to 37 min.", "r²SCAN DFPT permittivity and Born charges with their ground state (8 atoms, 96 k-points, further k-points of its own for the field's response): 10 s on 16 vCPUs (AMD EPYC).", "phono3py and FourPhonon, phonon Boltzmann transport with three-phonon scattering and randomly sampled four-phonon processes, after a fit of force constants to given forces (8 atoms, 1,430 three-phonon q-points): 6.2 min on 16 vCPUs (AMD EPYC).", "Together these used 6.5 vCPU-hours."]}}